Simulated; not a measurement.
{"formula": "MoAlB", "space_group": "Cmcm", "property": "relaxed structure and formation energy", "method": {"name": "r²SCAN", "program": "dft", "known_error": "On alloys and other crystals with few anions or none in our tests, it missed measured formation enthalpies by 0.05 eV per atom and volumes by 1.5% on average."}, "notes": ["A learned potential took the relaxation's first steps, and DFT finished it. No distortion of lower symmetry was looked for, except any that an order of spins or orbitals brings, so the crystal may be unstable against one.", "The hull is built from a list of measured and predicted phases of these elements, in the same method. Most of those were relaxed by a learned potential and then loosely by DFT, which in a few left the potential's cell as it was.", "In our tests the cohesive energies of 22 transition metals missed by 0.4 eV per atom on average, and a compound carries its elements' errors in proportion.", "The states at the Fermi level are averaged over about 0.1 eV.", "The formation energy is relative to bcc Mo, fcc Al and α-rhombohedral B.", "Our list of phases has no other structure of this formula, so none was compared."], "structure": {"cell": {"a": 3.204, "b": 13.965, "c": 3.098}, "sites": [["Mo", "4c", 0, 0.0893, 0.25], ["Al", "4c", 0, 0.3013, 0.25], ["B", "4c", 0, 0.4664, 0.25]], "relaxed_in": "r²SCAN", "before_relaxation": {"source": "a measured one from the Crystallography Open Database", "space_group": "Cmcm", "cell": {"a": 3.212, "b": 13.985, "c": 3.102}, "sites": [["Mo", "4c", 0, 0.0891, 0.25], ["Al", "4c", 0, 0.304, 0.25], ["B", "4c", 0, 0.465, 0.25]]}}, "values": {"formation_energy_eV_per_atom": -0.483, "energy_above_hull_meV_per_atom": 0, "cohesive_energy_eV_per_atom": 5.62, "band_gap_eV": 0.0, "states_at_fermi_level_per_eV_per_atom": 0.22, "unenhanced_sommerfeld_coefficient_mJ_per_K2_per_mol_of_atoms": 0.51, "density_g_per_cm3": 6.41, "volume_Å3_per_atom": 11.55, "magnetic_order": "none", "dimensions_of_bonding": 3, "is_polar": false, "nearest_neighbours_Å": {"B–B": 1.81, "Al–B": 2.3, "Mo–B": 2.35}, "neighbours": {"Mo": "6 B (2 at 2.35 and 4 at 2.36 Å), 5 Al (4 at 2.70 and 1 at 2.96 Å) and 6 Mo (2 at 2.94, 2 at 3.10 and 2 at 3.20 Å)", "Al": "1 B at 2.30 Å, 4 Al at 2.65 Å and 5 Mo (4 at 2.70 and 1 at 2.96 Å)", "B": "2 B at 1.81 Å (118° apart), 1 Al at 2.30 Å and 6 Mo (2 at 2.35 and 4 at 2.36 Å)"}, "lowest_mixture_of_other_formulas": [{"formula": "Mo2AlB2", "space_group": "P4/mbm", "share_of_atoms": 0.417, "formation_energy_eV_per_atom": -0.5, "structure_is_from": "Alexandria"}, {"formula": "MoAl3", "space_group": "C2/m", "share_of_atoms": 0.333, "formation_energy_eV_per_atom": -0.355, "structure_is_from": "the Materials Project"}, {"formula": "MoB2", "space_group": "R-3m", "share_of_atoms": 0.25, "formation_energy_eV_per_atom": -0.449, "structure_is_from": "the Materials Project"}], "energy_above_that_mixture_meV_per_atom": -44}, "measured": ["Measured at an unlisted temperature: a = 3.212 Å, b = 13.985 Å and c = 3.102 Å (Monatshefte für Chemie 97, 1472, 1966; COD 1528606). The relaxed volume is 0.5% smaller. In the measured cell, the relaxed fractional coordinates put every atom within 0.04 Å of its measured place.", "The measured enthalpy of formation is −0.456 eV per atom, at 298 K, from decomposition equilibrium and heat capacity, taken here to be of the form with space group Cmcm (Kota et al., Physical Review B, 2017).", "The measured isotropic shear modulus is 151.2 GPa, at 300 K, by resonant ultrasound spectroscopy, on a polycrystal (Kota et al., Physical Review B, 2017).", "The measured isotropic Young's modulus is 372.9 GPa, at 300 K, by resonant ultrasound spectroscopy, on a polycrystal (Kota et al., Physical Review B, 2017).", "The measured hardness is 10.6 GPa, a Vickers hardness, under loads up to 9.8 N, at room temperature, by microindentation, on a hot-pressed polycrystal (Kota et al., Scientific Reports, 2016).", "The measured Debye temperature is 676 K, from the low-temperature heat capacity, on a polycrystal (Kota et al., Physical Review B, 2017).", "The measured Sommerfeld coefficient is 1.94 mJ/K² per mole of formula units, from the low-temperature heat capacity, on a polycrystal (Kota et al., Physical Review B, 2017).", "A measured enthalpy of formation is usually for about 298 K, and from the elements in their standard states. It includes zero-point motion and the heat that the compound and its elements take up from 0 K, which a calculated formation energy leaves out.", "Measured: Sommerfeld coefficient 0.647 mJ/(K² mol of atoms) (from the low-temperature heat capacity, on a polycrystal).", "Measured: band gap 0 eV (metallic, no gap).", "Measured: density 6.373 g/cm³.", "Measured: formation enthalpy -132 kJ/mol (layered orthorhombic MoAlB, ceramic, 298 K, thermal analysis and calorimetry with literature data for MoB and Al).", "Measured: formation enthalpy -132 kJ/mol, or -0.456 eV/atom (layered orthorhombic MoAlB, ceramic, 298 K, thermal analysis and calorimetry with literature data for MoB and Al).", "Measured: volume 11.61 Å³/atom (diffraction)."], "notes_on_the_results": {"notes": ["The relaxed crystal is itself among the listed phases, one from the Materials Project, and the Materials Project or the COD lists a sample in its space group.", "No lower state came from starting with parallel spins.", "Its electrons could fill whole bands, but these overlap the next by at least 0.86 eV."]}, "run_times": {"relaxation_and_ground_state": ["r²SCAN single point, 5 runs (6 atoms): from 6 s (512 k-points, light settings) to 33 s (512 k-points, spin-polarised, light settings) on 4 vCPUs (Intel Xeon), summing to 80 s.", "r²SCAN relaxation (6 atoms, 540 k-points, 5 steps): 16 s on 4 vCPUs (Intel Xeon 6975P-C).", "r²SCAN single point with band energies, 3 runs (6 atoms, 630 k-points): from 4 s (bands at 37 k-points) to 14 s (bands at 460 k-points) on 4 vCPUs (Intel Xeon), summing to 24 s.", "r²SCAN single point with band energies (6 atoms, 630 k-points, bands at 1,684 k-points): 6 s on 16 vCPUs (AMD EPYC).", "Together these used 9.6 vCPU-minutes."]}}